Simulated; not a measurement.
{"formula": "Ti3TaN4", "space_group": "Pm-3m", "property": "vacancy", "of": {"defect": "Ti vacancy", "charge": 0}, "method": {"name": "r²SCAN supercell, relaxed in a fixed cell", "program": "dft", "known_error": "In 25 pure metals the vacancy's energy was 0.3 eV from the measured one on average and up to 1.1 eV off; no alloy or metallic compound was checked, and of magnetic compounds only two oxides, whose O vacancies were 0.3 and 0.9 eV too high."}, "notes": ["It is in a supercell of 72 atoms that repeats every 9.6 Å.", "In the compound the chemical potential of Ti is at most its element's, and wherever it is lower, the vacancy costs less by as much.", "The values leave out spin–orbit coupling."], "structure": {"cell": {"a": 4.28}, "sites": [["Ti", "3c", 0, 0.5, 0.5], ["Ta", "1a", 0, 0, 0], ["N", "1b", 0.5, 0.5, 0.5], ["N", "3d", 0.5, 0, 0]], "relaxed_in": "r²SCAN", "starting_structure": "an ordered model of a disordered alloy, made by putting other elements into a structure from the Materials Project or the Crystallography Open Database and relaxing it with the learned potential PET-OMat"}, "values": {"formation_energy_with_its_atom_put_in_its_element_eV": 2.04, "the_same_with_no_atom_moved_eV": 2.78, "element_as": "ω-Ti (space group P6/mmm, lower in r²SCAN than its usual form)", "change_of_net_moment_muB": 0.0}, "ground_state": {"method": "r²SCAN", "program": "dft", "energy_above_hull_meV_per_atom": 64, "magnetic_order": "none"}, "notes_on_the_results": {"notes": ["Relaxing moves the nearest atoms: 6 N by 0.06 Å outwards on average.", "A learned potential (PET-OMat) gave DFT its first guess, and found no other low minimum by pushing the atoms around this vacancy."]}, "run_times": {"this_property": ["The learned potential PET-OMat, relaxations of a supercell with a vacancy (71 atoms, 1 defect position): 32 s on 16 vCPUs (AMD EPYC).", "r²SCAN relaxation in a fixed cell, 2 runs (3×3×3 k-mesh, 5 steps): 36 s (72 atoms) and 50 s (71 atoms) on 16 vCPUs (AMD EPYC).", "r²SCAN single point, 5 runs: from 21 s (8 atoms, 1,944 k-points) to 2.7 min (71 atoms, 6×6×6 k-mesh) on 16 vCPUs (AMD EPYC), summing to 5.1 min.", "r²SCAN single point (8 atoms, 243 k-points): 11 s on 4 vCPUs (AMD EPYC).", "Together these used 1.9 vCPU-hours.", "Its runs, timed or not, include those on the perfect crystal, but not any shared ones behind its element's energy."]}}